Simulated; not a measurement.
{"formula": "Na4NiMn3S8", "space_group": "R-3m", "property": "magnetic ground state among collinear orders", "method": {"name": "r²SCAN", "program": "dft", "known_error": "On metals of V to Ni other than oxides and halides in our tests, it told rightly whether a magnet has a net moment or is an antiferromagnet in 82 of 96, made strong magnets' net moments 14% too large on average, and gave moments to 13 of 22 that have no magnetic order. Its competing phases and elements may have used any of our builds. Put on one zero, their energies agreed within 0.13 meV per atom in nine of ten, but about one magnetic run in fifty ended in another state."}, "notes": ["The moments are spins alone, and a site's is that within a sphere whose radius is about 0.4 of its atom's shortest bond.", "A label such as S1 counts that element's sites, in the structure's order.", "The polarisation is averaged over about 0.1 eV.", "In our tests r²SCAN made most magnetic metals' net moments too large, a few by over half. A weak moment can be several times too large, and even a large one may not be real.", "Without a U, r²SCAN can turn an insulating sulfide or selenide with moments into a metal, as r²SCAN did GaV₄S₈ in our tests, though most such metals had no gap in HSE06 either."], "caution": "Some of these results are doubtful; see the notes after them.", "values": {"magnetic_order": "ferrimagnetic", "kind_of_order_is_decided_in_this_method": true, "net_moment_μB_per_formula_unit": 9.0, "magnetisation_T": 0.37, "site_moments_μB": {"Ni": -1.43, "Mn": 3.59, "S1": -0.04, "S2": -0.14}, "spin_polarisation_at_fermi_level_percent": 99, "whole_band_gap_of_the_insulating_spin_eV": 1.09, "list_of_orders": [{"order": "the ground state's order (spins opposed in all of the Mn–Ni pairs at 3.57 Å, all at 6.19 Å and all at 6.83 Å)", "energy_meV_per_magnetic_atom": -31}, {"order": "spins opposed in all of the Mn–Ni pairs at 3.57 Å, all at 6.19 Å and none at 6.83 Å", "energy_meV_per_magnetic_atom": -23}, {"order": "spins opposed in 2/3 of the Mn–Ni pairs at 3.57 Å, 2/3 at 6.19 Å and 2/3 at 6.83 Å", "energy_meV_per_magnetic_atom": -6.9}, {"order": "parallel spins", "energy_meV_per_magnetic_atom": 0}]}, "structure": {"cell": {"a": 7.15, "c": 19.444}, "sites": [["Na", "3a", 0, 0, 0], ["Na", "9e", 0.5, 0, 0], ["Ni", "3b", 0, 0, 0.5], ["Mn", "9d", 0.5, 0, 0.5], ["S", "6c", 0, 0, 0.2377], ["S", "18h", 0.1648, 0.8352, 0.1012]], "relaxed_in": "r²SCAN", "starting_structure": "a calculated one from the Alexandria database"}, "ground_state": {"method": "r²SCAN", "program": "dft", "energy_above_hull_meV_per_atom": 25}, "notes_on_the_results": {"notes": ["By their coarse meshes of k-points, the list's energies can be several meV off.", "Spins are opposed in all of the Mn–Ni pairs at 3.58 Å.", "This is the lowest state found from eight collinear starts. The list's distances and energies, per Ni or Mn atom, are from rougher runs with fewer k-points, on the structure relaxed from parallel spins. With the two compared states relaxed and with the full k-points, this state lies 33 meV per Ni or Mn atom below parallel spins. The list leaves out further states, from +4.3 up.", "It is a half-metal, with its gap in the minority spin."]}}